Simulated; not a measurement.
{"formula": "Cu2TeS", "space_group": "P-4m2", "property": "optical response and colour of a metal", "method": {"name": "r²SCAN", "program": "dft", "known_error": "In our tests on 21 metals, its reflectance near 633 nm missed the measured one by 4 percentage points in the median, but by 19 to 28 in copper, TiN and AuAl₂, and in an earlier test by 38 in VN."}, "notes": ["The spectrum is that of independent particles, without local fields or spin–orbit coupling. The free electrons' damping isn't calculated, but taken as 0.1 eV. The transitions between bands are smeared by 0.1 eV, and their lifetimes, which would smooth peaks and dips, are left out.", "A reflectance is a flat surface's at normal incidence, and the colour is that of its mirror reflection in daylight. They and ε are means over polarisations. The film is free-standing and has that mean ε, and the sunlight is AM1.5G. The sphere is far smaller than the wavelength, and a value for a range is a mean over photon energy. The dip is the lowest clear local minimum from 390 to 750 nm, and its place is only rough.", "r²SCAN puts the filled d bands of Cu too high, so any transitions from them begin too low, in a true metal by some tenths of an eV.", "The lowest plasmon is taken as the first energy at which ε₁ rises through zero with an ε₂ under 2, or under 5 if that zero is sharp. The strongest peak of energy loss can lie far higher."], "values": {"unscreened_plasma_energy_of_free_electrons_eV": 4.75, "least_unscreened_plasma_energy_over_polarisations_eV": 3.51, "polarisation_of_plasmon_and_onset": "across c", "lowest_plasmon_eV": 2.57, "interband_onset_eV": null, "width_of_clear_window_above_plasmon_eV": 0.0, "reflectance_percent": {"450 nm": 14, "550 nm": 72, "633 nm": 82, "650 nm": 82}, "permittivity_at_633_nm": {"ε1": -6.4, "ε2": 1.9}, "dip_in_reflectance": {"wavelength_nm": 400, "reflectance_percent": 8}, "interband_ε2": {"0.5 eV": 44, "0.75 eV": 41, "1 eV": 25, "1.25 eV": 8.9, "1.5 eV": 4.5, "2 eV": 1.4, "3 eV": 1.5, "5 eV": 6.7}, "plasmonic_quality_−ε1/ε2_at_633_nm": 3.3, "colour_CIELAB": {"L*": 86, "a*": -4, "b*": 69, "C*": 69}, "sunlight_absorbed_by_an_opaque_piece_percent": 31, "daylight_through_a_10_nm_film_percent": 83, "width_of_hyperbolic_range_eV": 0.0, "absorption_of_a_small_sphere_in_water_um2_per_um3": {"400 to 700 nm": 51, "700 to 1350 nm": 4.2}, "mean_interband_ε2_from_800_to_2500_nm": 24}, "structure": {"cell": {"a": 3.81, "c": 5.689}, "sites": [["Cu", "2g", 0, 0.5, 0.2967], ["Te", "1a", 0, 0, 0], ["S", "1c", 0.5, 0.5, 0.5]], "relaxed_in": "r²SCAN", "starting_structure": "a calculated one from the Alexandria database"}, "ground_state": {"method": "r²SCAN", "program": "dft", "energy_above_hull_meV_per_atom": 1, "magnetic_order": "none"}, "notes_on_the_results": {"notes": ["The free electrons' plasma energy is 4.75 eV (5.3 across c and 3.5 along c). The plasmon is given for light polarised across c, where the crystal conducts best. With the transitions between bands, the lowest plasmon lies at 2.57 eV, where that polarisation's ε₁ rises through zero and ε₂, with the free electrons' part, is 1.2. By axis, the lowest plasmons are: 2.57 eV across c and 2.47 eV along c.", "Up to 8 eV, the mean ε₂ of the transitions between bands has local peaks of 2.3 at 3.4 eV and 10 at 5.3 eV. For light polarised across c, the ε₂ of the transitions between bands is already over 1 at 0.3 eV, the lowest energy that is looked at, so no onset is given. But it falls under 1 higher up. Counting only energies below 5 eV, it stays there longest from 2.16 eV, and that stretch ends at 2.57 eV. It is over 1 at the plasmon, so no clear window, in which it would stay under 1, opens there.", "At 633 nm, depending on the polarisation, it reflects 83% across c and 79% along c, a contrast of 4 points.", "Between 0.5 and 5 eV, a small sphere of it in water absorbs with its most prominent peak at 2.22 eV, where its cross-section for each volume is 174 μm² per μm³ and ε is −3.6 + 1.2i for the polarisation that absorbs most. The sphere's plasmon needs ε₁ near −3.5 and a small ε₂.", "From 6.09 eV to 6.52 eV, ε₁ is negative for one polarisation and positive for another, and that is the widest of several such stretches. But to count as hyperbolic it has to be larger in size than ε₂ in both, and no such range is 0.05 eV wide. Within that stretch it comes nearest at 6.29 eV, where ε is 1.1 + 7.3i across c and −0.87 + 6.2i along c."]}, "run_times": {"this_property": ["r²SCAN single point with independent-particle optics (4 atoms, 720 k-points, 25 empty bands, k·p interpolation between the k-points): 12 min on 4 vCPUs (AMD EPYC)."]}}